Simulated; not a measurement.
{"formula": "ZrPd2Cd", "space_group": "Fm-3m", "property": "Bader charges", "method": {"name": "r²SCAN, with Bader's analysis of the density", "program": "our DFT code", "known_error": "In our tests on over 100 crystals, our DFT code's and VASP's mean charges of an element differed by 0.01 e in the median, and by about 0.3 e at most, in perchlorates, where our DFT code's match a calculation with all the electrons."}, "notes": ["A Bader charge is not an oxidation state: in a salt it's usually smaller, and in an alloy it also counts how the atoms share the space.", "Our own script averages the atoms' charges, and gives any maximum of the density on a bond between two like atoms of a non-metal or metalloid to those atoms.", "Electrons between the atoms, as in an electride, count as an atom's unless the density has a maximum there."], "structure": {"cell": {"a": 6.553}, "sites": [["Zr", "4a", 0, 0, 0], ["Pd", "8c", 0.25, 0.25, 0.25], ["Cd", "4b", 0.5, 0.5, 0.5]], "relaxed_in": "r²SCAN", "starting_structure": "a calculated one from the Open Quantum Materials Database"}, "values": {"mean_charges_e": {"Zr": 1.74, "Pd": -0.95, "Cd": 0.15}, "mean_basin_volumes_Å3": {"Zr": 13.7, "Pd": 19.9, "Cd": 16.8}}, "ground_state": {"method": "r²SCAN", "program": "our DFT code", "energy_above_hull_meV_per_atom": 3, "magnetic_order": "none"}, "run_times": {"this_property": ["Our DFT code, r²SCAN single point with Bader charges (4 atoms, 14×14×14 k-mesh): 13 s on 4 vCPUs (Intel Xeon)."]}}